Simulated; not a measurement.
{"material": "amorphous SiO₂/largely crystalline HfO₂ with an oxide layer of 50% Tc and 50% Yb", "family": "dipole layers between amorphous silica and largely crystalline hafnia", "design": {"dopant": "Tc", "codopant": "Yb", "share": 50}, "added_cations_1e14_per_cm2": {"Tc": 3.63, "Yb": 3.63}, "method": "Learned potentials made this structure. NEP89 quenched the two films, and PET-MAD relaxed them, and then, with every mass set to 25 u, melted the middle of the stack at 5000 K, held it at 3200 K for 4.5 ps, cooled it to 1400 K in 9 ps and then to 100 K, and relaxed it. r²SCAN in VASP at 420 eV (PAW, Γ point, dipole correction) then relaxed it for up to 12 steps, towards 0.12 eV/Å. Atoms tagged 0 stayed where the potentials put them, and those tagged 2 moved as one body. A threshold shift is the vacuum step of a blank, which is the same stack with a layer of HfO₂, less this stack's. The learned potential is poor for open 4f shells, so it melted Lu in place of Yb, and only the DFT relaxation tells the two apart. There Yb is trivalent, with its 4f electrons held in the core, so their levels are left out of the gap. In trials with Tc alone, no chain of bonds joined the silica to the hafnia in 8 of 11 cells. The shift of such a cell is that of two separate faces with the oxide between them, and not of a bonded gate stack. Our DFT code has no PAW file of Eu, Gd or Yb with 4f in the core, so VASP calculated these cells. The undoped ones are our DFT code's.", "check_against_measurements": "This method missed its check: for six elements, differences between mean shifts were 0.32 V off, where 0.25 was allowed and predicting no change gives 0.44. That supports a large change's direction, and not its size. The other quantities are unchecked. No measured shift was compared for Tc. No measured shift was compared for Yb.", "limits": "There is no silicon channel, gate metal or fixed charge, and the layer was put at the interface by hand. The potentials have no explicit long-range electrostatics. PET-MAD's energies favour large dipoles more than r²SCAN's do, so it probably exaggerates differences between layers. The slab's free faces can set its gap. The melt's height is fixed by an assumed volume for each oxide, which the added thickness mostly repeats.", "note": "This is one small glass. Its step scatters from glass to glass by 0.6 to 1.2 V, depending on the layer, so only the mean of many is a prediction. A state's shares are of its weight inside VASP's PAW spheres, and another division would give other shares.", "zero_of_the_shifts": "The blank only adds HfO₂ to HfO₂, which should shift nothing, yet its vacuum step lies 0.26 ± 0.05 V from that of the stack with no layer, for an unknown cause. So the zero of these shifts is unsure by about that much, and those from the blank were mostly more negative than the measured ones.", "left_out_of_the_mean_because": "the gap was under 0.2 eV", "r2SCAN": {"vacuum_step_hafnia_less_silica_eV": -2.703, "slab_gap_eV": 0.115, "highest_filled_state_shares": {"Si": 0.01, "O": 0.96, "Hf": 0.0, "Tc": 0.0, "Yb": 0.03}, "lowest_empty_state_shares": {"Si": 0.0, "O": 0.36, "Hf": 0.05, "Tc": 0.59, "Yb": 0.0}, "threshold_shift_V": 0.786, "largest_force_left_eV_per_angstrom": 0.304, "dopants": {"Tc": {"effective_coordination_number": 3.95, "oxygen_bond_angstrom": 1.721, "share_of_its_oxygens_on_Si": 0.06, "share_of_its_oxygens_on_Hf": 0.47}, "Yb": {"effective_coordination_number": 5.07, "oxygen_bond_angstrom": 2.18, "share_of_its_oxygens_on_Si": 0.25, "share_of_its_oxygens_on_Hf": 0.6}}, "Si_O_Si_bridges": 45, "oxygens_on_one_Si": 6, "O_O_bonds": 0}, "structure_from_the_learned_potentials": {"cell_angstrom": [10.5, 10.5, 31.0], "elements": "Si Si O O Si O Si O O O O O Si O O O Si O O O O Si O O Si O O O O O Si O O O O O O Si O O Si O O O Si O O O O O O Si O Si O O O Si O Si Si O Si Si Si Si Si O Si O Si O O O O Hf O Hf O O Hf O O Hf Hf Hf O Hf Hf O Hf O O O O O O O O Hf Hf O O O Hf Hf O Hf O O O O O Hf O O Hf Hf O O O Hf O O O O O Hf O O O Hf Hf O O O O Hf Hf Hf O O O O O O Tc O O O O O Yb O O Yb O Tc O O O O O Yb Yb O O O O O Tc Tc", "tags": "1110110010101001010011110011100110001110111001110010000001111010000001102221222211111211211112222121222122122211211222111121112111222122112121211111111111111111111111111111", "positions_angstrom": [[1.183, 7.103, 12.899], [10.154, 4.618, 11.537], [9.734, 7.626, 10.081], [8.092, 8.083, 7.923], [0.202, 2.823, 9.286], [7.867, 7.904, 13.4], [3.524, 4.917, 7.948], [3.116, 3.634, 7.004], [1.405, 9.423, 9.682], [4.098, 6.416, 5.456], [4.129, 3.123, 11.507], [0.769, 2.7, 6.027], [0.179, 8.849, 10.598], [2.774, 8.664, 6.426], [2.64, 6.227, 7.589], [7.378, 1.284, 10.001], [5.498, 5.743, 6.089], [0.378, 4.228, 10.142], [1.29, 6.825, 5.501], [4.812, 10.078, 6.02], [2.774, 6.839, 12.677], [4.777, 3.619, 10.139], [0.392, 5.821, 12.263], [3.203, 0.663, 10.861], [6.309, 0.128, 6.215], [5.06, 5.32, 7.595], [3.665, 8.59, 10.77], [5.306, 7.724, 12.655], [3.582, 4.517, 9.489], [6.863, 2.955, 7.658], [2.055, 2.389, 6.984], [5.141, 2.298, 9.255], [4.135, 2.178, 19.738], [10.346, 6.828, 7.842], [1.585, 2.335, 8.542], [8.13, 5.674, 8.936], [9.561, 2.488, 15.497], [7.024, 0.584, 11.456], [5.606, 1.082, 12.025], [6.619, 6.899, 6.033], [9.81, 0.88, 11.735], [10.196, 1.886, 10.48], [7.099, 6.893, 11.014], [3.594, 10.123, 8.456], [2.75, 7.057, 6.196], [8.563, 4.747, 11.346], [6.134, 4.494, 10.339], [6.932, 9.469, 11.422], [6.418, 1.572, 5.455], [9.166, 7.465, 5.601], [8.291, 1.143, 12.317], [3.431, 10.082, 6.849], [10.021, 4.987, 6.09], [7.791, 7.989, 6.315], [2.642, 0.963, 6.485], [6.151, 4.342, 5.481], [6.517, 0.387, 7.8], [3.765, 8.131, 12.365], [0.836, 8.386, 11.978], [2.985, 9.828, 9.955], [4.043, 1.564, 11.97], [9.66, 3.036, 8.011], [7.421, 5.444, 10.414], [9.029, 7.041, 8.762], [10.364, 6.546, 6.231], [6.956, 3.012, 6.025], [6.589, 1.735, 8.685], [8.534, 3.008, 5.628], [9.867, 3.431, 6.436], [1.142, 4.203, 15.141], [6.828, 8.022, 12.17], [7.341, 9.453, 5.762], [5.986, 7.352, 25.538], [8.378, 9.101, 23.531], [3.178, 0.351, 25.486], [5.292, 3.869, 20.009], [5.657, 2.102, 23.727], [9.795, 0.348, 24.016], [5.985, 0.352, 25.539], [3.129, 9.103, 23.529], [0.198, 7.142, 19.697], [2.274, 9.92, 19.417], [1.53, 2.037, 19.813], [2.944, 2.032, 21.404], [8.296, 1.925, 21.368], [7.13, 9.101, 25.116], [1.869, 7.453, 20.947], [2.392, 0.868, 17.922], [4.544, 7.352, 24.012], [7.356, 8.005, 19.587], [3.12, 9.254, 21.249], [5.676, 0.277, 15.031], [9.121, 5.186, 14.897], [5.657, 5.601, 23.726], [3.128, 2.103, 23.529], [0.736, 0.348, 25.542], [3.128, 5.605, 23.53], [7.64, 6.984, 16.791], [8.426, 3.852, 25.49], [8.374, 5.653, 21.451], [1.882, 5.599, 25.117], [5.986, 3.853, 25.54], [0.406, 9.1, 23.729], [9.521, 5.651, 19.869], [7.131, 5.601, 25.117], [1.881, 2.099, 25.117], [5.408, 5.834, 15.513], [7.13, 2.1, 25.117], [0.736, 3.85, 25.545], [3.177, 3.851, 25.485], [6.981, 7.418, 21.929], [4.234, 7.359, 21.928], [8.378, 2.103, 23.532], [5.66, 7.216, 20.398], [10.155, 7.549, 17.863], [3.178, 7.352, 25.488], [9.794, 7.349, 24.017], [4.545, 3.852, 24.012], [4.289, 0.457, 21.802], [9.117, 3.791, 21.885], [9.716, 9.08, 19.851], [2.898, 5.759, 21.406], [0.406, 5.599, 23.73], [2.395, 3.16, 17.79], [6.714, 2.511, 20.268], [9.628, 7.342, 21.832], [0.405, 2.1, 23.732], [8.494, 8.666, 18.025], [4.292, 3.823, 21.836], [1.817, 4.076, 20.913], [0.738, 7.349, 25.542], [1.883, 9.098, 25.116], [9.794, 3.849, 24.018], [3.32, 1.604, 13.37], [8.427, 7.352, 25.491], [8.427, 0.35, 25.489], [1.76, 0.34, 21.68], [8.23, 8.964, 21.423], [4.545, 0.353, 24.014], [0.338, 0.328, 20.149], [5.656, 9.102, 23.726], [0.393, 0.548, 18.022], [8.378, 5.604, 23.532], [7.12, 0.132, 21.348], [4.524, 2.668, 15.695], [7.512, 10.448, 18.417], [10.118, 3.834, 14.587], [10.19, 3.484, 12.816], [9.63, 10.006, 10.888], [7.007, 2.078, 16.677], [0.553, 7.44, 14.338], [6.651, 5.282, 20.537], [2.036, 0.203, 14.039], [8.886, 9.55, 16.272], [4.656, 0.655, 17.676], [9.123, 7.792, 14.994], [2.339, 0.465, 16.101], [1.293, 3.821, 18.979], [9.303, 1.617, 19.7], [4.763, 9.026, 20.053], [3.269, 9.262, 13.354], [9.599, 0.292, 21.895], [4.201, 5.686, 19.921], [8.952, 1.162, 17.413], [5.75, 0.457, 19.753], [6.004, 4.614, 17.933], [0.346, 0.764, 12.926], [10.284, 3.556, 18.314], [5.136, 7.188, 17.923], [1.566, 5.573, 18.959], [6.079, 6.104, 17.01], [5.463, 1.403, 16.249]]}, "structure_after_r2SCAN": {"cell_angstrom": [10.5, 10.5, 31.0], "elements": "Si Si O O Si O Si O O O O O Si O O O Si O O O O Si O O Si O O O O O Si O O O O O O Si O O Si O O O Si O O O O O O Si O Si O O O Si O Si Si O Si Si Si Si Si O Si O Si O O O O Hf O Hf O O Hf O O Hf Hf Hf O Hf Hf O Hf O O O O O O O O Hf Hf O O O Hf Hf O Hf O O O O O Hf O O Hf Hf O O O Hf O O O O O Hf O O O Hf Hf O O O O Hf Hf Hf O O O O O O Tc O O O O O Yb O O Yb O Tc O O O O O Yb Yb O O O O O Tc Tc", "tags": "1110110010101001010011110011100110001110111001110010000001111010000001102221222211111211211112222121222122122211211222111121112111222122112121211111111111111111111111111111", "positions_angstrom": [[1.257, 7.105, 12.843], [10.161, 4.668, 11.48], [9.755, 7.607, 10.093], [8.092, 8.083, 7.923], [0.203, 2.838, 9.264], [7.964, 7.77, 13.371], [3.524, 4.917, 7.948], [3.116, 3.634, 7.004], [1.435, 9.356, 9.685], [4.098, 6.416, 5.456], [4.128, 3.09, 11.522], [0.769, 2.7, 6.027], [0.188, 8.842, 10.594], [2.774, 8.664, 6.426], [2.64, 6.227, 7.589], [7.359, 1.245, 10.003], [5.498, 5.743, 6.089], [0.403, 4.247, 10.114], [1.29, 6.825, 5.501], [4.812, 10.078, 6.02], [2.819, 6.784, 12.549], [4.769, 3.606, 10.151], [0.388, 5.863, 12.234], [3.157, 0.61, 10.865], [6.309, 0.128, 6.215], [5.06, 5.32, 7.595], [3.751, 8.558, 10.722], [5.385, 7.598, 12.631], [3.583, 4.507, 9.492], [6.863, 2.955, 7.658], [2.055, 2.389, 6.984], [5.143, 2.293, 9.264], [3.577, 2.073, 19.359], [10.346, 6.828, 7.842], [1.585, 2.335, 8.542], [8.13, 5.674, 8.936], [9.443, 2.492, 15.362], [6.992, 0.552, 11.452], [5.564, 1.027, 12.0], [6.619, 6.899, 6.033], [9.747, 0.901, 11.668], [10.137, 1.922, 10.444], [7.135, 6.906, 10.948], [3.594, 10.123, 8.456], [2.75, 7.057, 6.196], [8.57, 4.768, 11.333], [6.127, 4.482, 10.377], [6.966, 9.437, 11.493], [6.418, 1.572, 5.455], [9.166, 7.465, 5.601], [8.251, 1.14, 12.306], [3.431, 10.082, 6.849], [10.021, 4.987, 6.09], [7.791, 7.989, 6.315], [2.642, 0.963, 6.485], [6.151, 4.342, 5.481], [6.517, 0.387, 7.8], [3.869, 8.047, 12.297], [0.856, 8.457, 12.021], [3.009, 9.782, 9.938], [4.007, 1.522, 11.956], [9.66, 3.036, 8.011], [7.411, 5.435, 10.392], [9.029, 7.041, 8.762], [10.364, 6.546, 6.231], [6.956, 3.012, 6.025], [6.589, 1.735, 8.685], [8.534, 3.008, 5.628], [9.867, 3.431, 6.436], [1.165, 4.068, 15.056], [6.901, 7.959, 12.17], [7.341, 9.453, 5.762], [5.445, 7.225, 25.129], [7.837, 8.974, 23.122], [2.637, 0.224, 25.077], [4.771, 3.753, 19.636], [5.116, 1.975, 23.318], [9.254, 0.221, 23.608], [5.444, 0.225, 25.13], [2.587, 8.976, 23.12], [-0.317, 7.042, 19.201], [1.782, 9.794, 19.057], [0.956, 1.959, 19.571], [2.436, 1.882, 21.038], [7.793, 1.79, 20.956], [6.588, 8.974, 24.707], [1.343, 7.313, 20.485], [1.986, 0.725, 17.576], [4.003, 7.225, 23.603], [6.809, 7.934, 19.251], [2.6, 9.115, 20.859], [5.444, 0.328, 14.756], [9.216, 5.216, 14.876], [5.116, 5.474, 23.317], [2.587, 1.976, 23.12], [0.195, 0.221, 25.133], [2.587, 5.478, 23.121], [7.009, 6.898, 16.502], [7.885, 3.725, 25.082], [7.855, 5.534, 21.038], [1.34, 5.472, 24.708], [5.444, 3.726, 25.131], [-0.135, 8.973, 23.32], [8.958, 5.618, 19.423], [6.59, 5.474, 24.708], [1.34, 1.972, 24.708], [4.716, 5.886, 15.215], [6.589, 1.973, 24.708], [0.195, 3.722, 25.136], [2.635, 3.724, 25.076], [6.456, 7.285, 21.549], [3.699, 7.229, 21.538], [7.836, 1.976, 23.123], [5.135, 7.092, 20.027], [9.592, 7.386, 17.347], [2.636, 7.225, 25.079], [9.252, 7.222, 23.608], [4.004, 3.725, 23.604], [3.769, 0.333, 21.412], [8.596, 3.676, 21.463], [9.203, 8.944, 19.387], [2.388, 5.658, 21.035], [-0.136, 5.472, 23.321], [1.833, 2.98, 17.445], [6.171, 2.386, 19.929], [9.098, 7.23, 21.442], [-0.136, 1.973, 23.323], [7.887, 8.562, 17.647], [3.768, 3.7, 21.451], [1.293, 4.027, 20.525], [0.196, 7.222, 25.132], [1.341, 8.971, 24.707], [9.252, 3.722, 23.609], [3.234, 1.486, 13.334], [7.886, 7.225, 25.082], [7.886, 0.223, 25.08], [1.253, 0.179, 21.299], [7.719, 8.829, 21.024], [4.004, 0.226, 23.605], [-0.156, 0.19, 19.75], [5.115, 8.975, 23.317], [0.006, 0.526, 17.671], [7.836, 5.476, 23.123], [6.643, 0.006, 20.939], [4.248, 2.705, 15.402], [6.973, 10.319, 18.002], [10.122, 3.816, 14.514], [10.188, 3.517, 12.759], [9.638, 10.012, 10.837], [6.696, 2.12, 16.456], [0.712, 7.428, 14.328], [6.134, 5.167, 20.125], [1.936, -0.018, 13.755], [8.574, 9.521, 16.036], [4.273, 0.673, 17.331], [9.26, 7.641, 14.972], [2.033, 0.155, 15.837], [0.8, 3.683, 18.64], [8.774, 1.423, 19.295], [4.256, 8.911, 19.714], [3.412, 9.159, 13.318], [9.098, 0.154, 21.495], [3.673, 5.544, 19.556], [8.548, 0.995, 16.994], [5.248, 0.336, 19.376], [5.398, 4.53, 17.542], [0.273, 0.838, 12.862], [9.743, 3.406, 18.122], [4.552, 7.097, 17.685], [0.976, 5.422, 18.472], [5.45, 6.057, 16.685], [5.171, 1.436, 15.963]]}, "run_times": ["melt and quench of 2 cells with the learned potential PET-MAD, 64 runs (172 atoms): 3,918 to 6,129 s each on 4 vCPUs (AMD EPYC).", "r²SCAN relaxation in VASP, 125 runs (172 atoms): 1,512 to 23,569 s each on 16 vCPUs (AMD EPYC, Intel Xeon).", "HSE06 single point in VASP, 4 runs (172 atoms): 1,584 to 2,868 s each on 16 vCPUs (AMD EPYC).", "r²SCAN relaxation in VASP, with no result as it passed its time limit, 2 runs: 24,004 s each on 16 vCPUs (AMD EPYC)."]}